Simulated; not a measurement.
{"material": "amorphous MgSiO₃ on 4H-SiC", "family": "amorphous insulators on GaN and silicon carbide", "design": {"channel": "4H-SiC", "host": "Si", "guest": "Mg", "share": 0.5, "nitrogen": 0}, "what": "one cell of amorphous MgSiO₃", "formula": "Mg24O72Si24", "method": "Quenched from the melt with the learned potential PET-MAD, which also gave the vibrations, and relaxed with its cell in r²SCAN (our DFT code). The gap with vibrations is from one snapshot, so its difference from the gap at rest is noisy. A gap is at Γ. It passes over one filled level for every 20 anions, and up to as many empty ones that are spread over fewer than ten atoms. The optical permittivity is from r²SCAN in VASP.", "check_against_measurements": {"summary": "Barriers for holes were compared with 18 photoemission values from three groups, mostly of simple oxides on GaN. A change of insulator within one group's values was 0.63 eV off, against 1.03 eV for predicting no change, but among the metal oxides alone it was hardly better than predicting no change. Barriers for electrons failed the same check (1.6 eV off, no better than no change), and oxynitrides, the interface's own dipole and the other properties are unchecked.", "properties": {"barrier for holes": {"bar": "missed, with an error in a change of 0.63 eV, where 0.5 was allowed and predicting no change gives 1.03", "least_change_taken_as_resolved": "0.65 eV"}}, "failed": {"barrier for electrons": "an error in a change of 1.63 eV, against a bar of 0.50 and 1.60 for predicting no change"}}, "caveats": ["The hybrid's gaps of these glasses can miss those of real films by about 2 eV either way. Silica's is 9.9 eV against a measured 8.9 (Afanas'ev and Stesmans, 2000), and MgO's barriers on GaN are 2.3 eV for holes and 0.1 for electrons, against a measured 1.2 and 2.8 (Supardan and colleagues, 2019)."], "caution": "Some of these results are doubtful; see the notes after them.", "quench_ps": 14.1, "partly_crystallised": false, "density_g_cm3": 2.68, "optical_permittivity_zz": 2.46, "gap_ev": {"r2scan": 4.745, "hse06": 5.847, "dielectric_dependent_pbe0": 8.181, "dielectric_dependent_pbe0_with_vibrations": 7.936}, "cations": {"Mg": {"anions_around": 4.625, "median_bond_angstrom": 2.004}, "Si": {"anions_around": 4.0, "median_bond_angstrom": 1.628}}, "largest_force_left_ev_angstrom": 0.036, "structure_from_learned_potential": {"lattice_angstrom": [[11.413, 0.0, 0.0], [0.0, 11.413, 0.0], [0.0, 0.0, 11.413]], "sites_fractional": [["O", 0.6666, 0.705, 0.8612], ["O", 0.7689, 0.9261, 0.2006], ["O", 0.1639, 0.7729, 0.9506], ["O", 0.7525, 0.3223, 0.9954], ["Mg", 0.6744, 0.3217, 0.289], ["O", 0.337, 0.4184, 0.8334], ["Mg", 0.9196, 0.4963, 0.7116], ["O", 0.9594, 0.3389, 0.6657], ["Mg", 0.4556, 0.075, 0.9713], ["O", 0.3454, 0.2118, 0.9153], ["O", 0.4664, 0.667, 0.3129], ["O", 0.6518, 0.8361, 0.3819], ["Si", 0.4542, 0.4667, 0.7662], ["O", 0.288, 0.9551, 0.6274], ["Mg", 0.807, 0.0884, 0.2174], ["O", 0.5152, 0.2502, 0.3251], ["Mg", 0.5915, 0.6043, 0.9782], ["Mg", 0.4794, 0.8235, 0.4169], ["Mg", 0.5501, 0.0923, 0.3869], ["Mg", 0.1212, 0.244, 0.233], ["Si", 0.9332, 0.4363, 0.3344], ["O", 0.826, 0.4079, 0.2495], ["Si", 0.744, 0.1127, 0.5111], ["Si", 0.134, 0.6091, 0.2791], ["O", 0.0183, 0.8747, 0.8005], ["Mg", 0.8627, 0.9679, 0.7236], ["Si", 0.6953, 0.1991, 0.0274], ["O", 0.0702, 0.9802, 0.0077], ["Mg", 0.5252, 0.2981, 0.5223], ["O", 0.8196, 0.462, 0.8397], ["O", 0.7406, 0.2436, 0.7408], ["Si", 0.4197, 0.2549, 0.2185], ["O", 0.3802, 0.834, 0.1814], ["O", 0.8169, 0.8566, 0.9834], ["O", 0.4339, 0.5931, 0.7089], ["O", 0.6765, 0.3665, 0.4654], ["Si", 0.874, 0.226, 0.6933], ["Mg", 0.6799, 0.4008, 0.7599], ["O", 0.7274, 0.1116, 0.3713], ["O", 0.9578, 0.416, 0.0218], ["O", 0.6061, 0.4886, 0.2489], ["O", 0.8599, 0.796, 0.6513], ["Si", 0.121, 0.9002, 0.9014], ["Si", 0.7225, 0.9584, 0.9565], ["O", 0.1769, 0.9253, 0.4151], ["O", 0.3803, 0.2002, 0.5299], ["O", 0.2443, 0.5227, 0.3152], ["O", 0.774, 0.9921, 0.5745], ["O", 0.6828, 0.2009, 0.1662], ["O", 0.1404, 0.5414, 0.9585], ["O", 0.5831, 0.9413, 0.9844], ["Mg", 0.4695, 0.3263, 0.9643], ["Si", 0.988, 0.758, 0.711], ["O", 0.6106, 0.1443, 0.5582], ["O", 0.1254, 0.723, 0.359], ["O", 0.5814, 0.7716, 0.6469], ["O", 0.2987, 0.2999, 0.3007], ["O", 0.7588, 0.5518, 0.0335], ["O", 0.2361, 0.2571, 0.7065], ["Si", 0.7027, 0.8128, 0.2507], ["Si", 0.1059, 0.6654, 0.0214], ["Mg", 0.2176, 0.8119, 0.5463], ["Si", 0.3053, 0.4159, 0.3879], ["O", 0.7118, 0.9726, 0.8104], ["Si", 0.5387, 0.5488, 0.3549], ["O", 0.9767, 0.119, 0.1828], ["Mg", 0.7573, 0.5587, 0.2025], ["O", 0.2444, 0.389, 0.5123], ["O", 0.0954, 0.7345, 0.6284], ["O", 0.4392, 0.62, 0.0799], ["O", 0.7492, 0.5239, 0.6389], ["O", 0.3973, 0.8085, 0.7684], ["O", 0.02, 0.3276, 0.3588], ["O", 0.7765, 0.0836, 0.0044], ["Si", 0.0729, 0.0222, 0.1459], ["O", 0.8047, 0.7133, 0.2453], ["Mg", 0.6161, 0.1112, 0.742], ["Mg", 0.5722, 0.8543, 0.8232], ["Mg", 0.3415, 0.9904, 0.2282], ["Si", 0.3439, 0.9456, 0.7543], ["O", 0.8715, 0.4941, 0.4537], ["O", 0.9712, 0.6892, 0.0461], ["O", 0.4396, 0.4598, 0.4148], ["Mg", 0.7217, 0.6888, 0.7002], ["Si", 0.7345, 0.4887, 0.5012], ["O", 0.1787, 0.642, 0.1469], ["Mg", 0.0122, 0.257, 0.5127], ["O", 0.46, 0.0206, 0.7906], ["Mg", 0.309, 0.4981, 0.1213], ["O", 0.4251, 0.3631, 0.1247], ["O", 0.4183, 0.1296, 0.1519], ["O", 0.9434, 0.6488, 0.7906], ["Mg", 0.8002, 0.8517, 0.488], ["Si", 0.0684, 0.8589, 0.3551], ["O", 0.3785, 0.7451, 0.5381], ["Mg", 0.8989, 0.8204, 0.1358], ["O", 0.1651, 0.3782, 0.1194], ["O", 0.1931, 0.0774, 0.1939], ["Si", 0.826, 0.4381, 0.9758], ["O", 0.5483, 0.4651, 0.8776], ["O", 0.8522, 0.2003, 0.5451], ["Si", 0.0969, 0.4102, 0.0008], ["O", 0.4211, 0.9845, 0.3839], ["Si", 0.2609, 0.2928, 0.8393], ["O", 0.1342, 0.3223, 0.8963], ["O", 0.012, 0.5411, 0.2776], ["O", 0.0487, 0.8922, 0.2118], ["Mg", 0.2862, 0.0444, 0.4815], ["O", 0.5794, 0.1944, 0.9445], ["Si", 0.2571, 0.2541, 0.5679], ["Mg", 0.8323, 0.6916, 0.9309], ["O", 0.5177, 0.378, 0.6772], ["O", 0.2404, 0.9614, 0.8532], ["O", 0.1587, 0.1733, 0.5075], ["Si", 0.4634, 0.7247, 0.1736], ["O", 0.9447, 0.867, 0.4122], ["O", 0.639, 0.5876, 0.4512], ["O", 0.6034, 0.7563, 0.1589], ["O", 0.9379, 0.1158, 0.7455], ["Si", 0.4483, 0.7256, 0.6589]]}, "structure_after_r2scan": {"lattice_angstrom": [[10.902, 0.294, 0.158], [0.294, 11.634, -0.031], [0.158, -0.031, 11.782]], "sites_fractional": [["O", 0.6713, 0.7037, 0.8595], ["O", 0.7632, 0.9164, 0.2064], ["O", 0.1925, 0.7498, 0.9552], ["O", 0.7854, 0.3099, 0.9961], ["Mg", 0.6706, 0.3312, 0.2796], ["O", 0.3109, 0.4585, 0.7603], ["Mg", 0.9751, 0.4573, 0.764], ["O", 0.9564, 0.324, 0.6602], ["Mg", 0.4612, 0.0893, 0.9673], ["O", 0.3429, 0.2682, 0.887], ["O", 0.4461, 0.6639, 0.3159], ["O", 0.6416, 0.8289, 0.387], ["Si", 0.454, 0.4903, 0.7544], ["O", 0.2805, 0.9649, 0.6377], ["Mg", 0.7922, 0.0742, 0.2343], ["O", 0.5129, 0.2531, 0.3049], ["Mg", 0.5775, 0.612, 0.9649], ["Mg", 0.4588, 0.8417, 0.3935], ["Mg", 0.5137, 0.1252, 0.4163], ["Mg", 0.0975, 0.2201, 0.2157], ["Si", 0.9296, 0.4362, 0.3097], ["O", 0.8174, 0.4216, 0.2295], ["Si", 0.7369, 0.1079, 0.515], ["Si", 0.1275, 0.6106, 0.2809], ["O", 0.0281, 0.8518, 0.8248], ["Mg", 0.8731, 0.9567, 0.7247], ["Si", 0.7105, 0.2001, 0.0336], ["O", 0.0783, 0.9423, 0.0331], ["Mg", 0.5287, 0.324, 0.5346], ["O", 0.8088, 0.455, 0.8344], ["O", 0.7512, 0.2242, 0.7387], ["Si", 0.4138, 0.2628, 0.2056], ["O", 0.4032, 0.8483, 0.2149], ["O", 0.8142, 0.8492, 0.9911], ["O", 0.4665, 0.6132, 0.6942], ["O", 0.6828, 0.3685, 0.4572], ["Si", 0.8888, 0.2025, 0.6831], ["Mg", 0.7096, 0.3875, 0.7228], ["O", 0.711, 0.0951, 0.3834], ["O", 0.9582, 0.4562, 0.9997], ["O", 0.588, 0.4899, 0.2485], ["O", 0.8765, 0.7915, 0.6723], ["Si", 0.1345, 0.8769, 0.9176], ["Si", 0.7248, 0.9584, 0.9616], ["O", 0.1514, 0.9011, 0.4432], ["O", 0.385, 0.2325, 0.5119], ["O", 0.2473, 0.5217, 0.3029], ["O", 0.7498, 0.996, 0.5968], ["O", 0.7003, 0.2056, 0.1685], ["O", 0.1797, 0.5254, 0.0126], ["O", 0.5772, 0.9466, 0.9854], ["Mg", 0.4725, 0.3409, 0.9616], ["Si", 0.0037, 0.7418, 0.7315], ["O", 0.6044, 0.1647, 0.5652], ["O", 0.0948, 0.7047, 0.3757], ["O", 0.626, 0.7705, 0.6327], ["O", 0.288, 0.3029, 0.2894], ["O", 0.7378, 0.5474, 0.0271], ["O", 0.2262, 0.2682, 0.6874], ["Si", 0.7127, 0.8049, 0.2669], ["Si", 0.1246, 0.6605, 0.0375], ["Mg", 0.2249, 0.8115, 0.57], ["Si", 0.2945, 0.4113, 0.3791], ["O", 0.7204, 0.9692, 0.8201], ["Si", 0.5239, 0.548, 0.3585], ["O", 0.9652, 0.0956, 0.1884], ["Mg", 0.7363, 0.5725, 0.1925], ["O", 0.2098, 0.3909, 0.4921], ["O", 0.1231, 0.7185, 0.6558], ["O", 0.4391, 0.6424, 0.0842], ["O", 0.7542, 0.5192, 0.6229], ["O", 0.4279, 0.8257, 0.7523], ["O", 0.006, 0.3171, 0.3353], ["O", 0.7817, 0.076, 0.007], ["Si", 0.0707, 0.9961, 0.165], ["O", 0.8231, 0.7062, 0.2496], ["Mg", 0.6268, 0.0984, 0.7284], ["Mg", 0.5873, 0.8542, 0.8298], ["Mg", 0.3583, 0.0091, 0.2275], ["Si", 0.3478, 0.9545, 0.756], ["O", 0.8761, 0.4922, 0.4319], ["O", 0.9813, 0.6869, 0.0425], ["O", 0.4284, 0.4573, 0.4208], ["Mg", 0.7514, 0.6659, 0.7108], ["Si", 0.7377, 0.4904, 0.4905], ["O", 0.1823, 0.669, 0.1653], ["Mg", 0.9986, 0.2745, 0.4935], ["O", 0.4558, 0.0381, 0.7926], ["Mg", 0.3274, 0.5203, 0.127], ["O", 0.4198, 0.3716, 0.1184], ["O", 0.4078, 0.1426, 0.1355], ["O", 0.9521, 0.63, 0.7985], ["Mg", 0.758, 0.8429, 0.5213], ["Si", 0.0409, 0.842, 0.3792], ["O", 0.4006, 0.7672, 0.5355], ["Mg", 0.9024, 0.8153, 0.1349], ["O", 0.1338, 0.3137, 0.0864], ["O", 0.1898, 0.0567, 0.2063], ["Si", 0.8169, 0.4384, 0.969], ["O", 0.5053, 0.4866, 0.8836], ["O", 0.8599, 0.18, 0.54], ["Si", 0.0983, 0.4067, 0.9975], ["O", 0.3998, 0.0067, 0.3901], ["Si", 0.2571, 0.3359, 0.8011], ["O", 0.1199, 0.3766, 0.8594], ["O", 0.0203, 0.5281, 0.2527], ["O", 0.0388, 0.8789, 0.239], ["Mg", 0.2471, 0.0312, 0.4843], ["O", 0.5851, 0.2071, 0.9616], ["Si", 0.2471, 0.2631, 0.552], ["Mg", 0.8364, 0.6889, 0.9375], ["O", 0.5356, 0.3935, 0.6836], ["O", 0.248, 0.9469, 0.864], ["O", 0.152, 0.1771, 0.5003], ["Si", 0.4692, 0.7265, 0.188], ["O", 0.9082, 0.8595, 0.4323], ["O", 0.6298, 0.5845, 0.445], ["O", 0.6178, 0.7362, 0.1787], ["O", 0.9618, 0.0936, 0.7291], ["Si", 0.4832, 0.7407, 0.6439]]}, "notes_on_the_results": {"known_limit": "Against 12 measured cases on GaN and SiC, ten of this method's conduction edges were within about 0.8 eV, as often high as low. MgO's was about 3 eV too low, and that of an oxide of Al and Ti 1.5 eV too high. So a change in the barrier for electrons between insulators was no better than predicting none. "}, "run_times": ["r²SCAN and HSE06 on the channel's crystal in our DFT code (8 atoms): 8 s on 16 vCPUs (Intel Xeon).", "melt, quench and vibrations of the glass with PET-MAD, 6 runs (120 atoms): 3,242 to 4,259 s each on 4 vCPUs (AMD EPYC).", "r²SCAN relaxation of the glass in our DFT code, 6 runs (120 atoms): 161 to 710 s each on 16 vCPUs (Intel Xeon).", "levels of the glass in our DFT code, once with HSE06 and twice with dielectric-dependent PBE0, 6 runs (120 atoms): 285 to 844 s each on 16 vCPUs (AMD EPYC, Intel Xeon).", "melt and quench of the insulator on the channel with PET-MAD, 10 runs (295 atoms): 718 to 3,267 s each on 16 vCPUs (AMD EPYC, Intel Xeon).", "r²SCAN relaxation of the stack in our DFT code, 10 runs (391 atoms): 131 to 776 s each on 16 vCPUs (AMD EPYC, Intel Xeon)."]}